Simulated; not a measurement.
{"formula": "FeCo2AlC", "space_group": "P4/mmm", "property": "electric field gradients and quadrupole couplings", "method": {"name": "r²SCAN", "program": "dft", "known_error": "In our tests on 74 crystals, none a known magnet or with a U, 83 quadrupole couplings lay typically 10% from the measured ones, but small ones can be far off, and in four salts with nearly degenerate d orbitals Fe's Mössbauer splittings were mostly 1.6 to 3 times too large."}, "notes": ["The gradients are for atoms at rest. Vzz is the tensor's principal value of largest size. A coupling is the size of eQVzz/h, for the isotope's tabulated quadrupole moment Q (Stone, IAEA, INDC(NDS)-0833, 2021).", "The gradients are those of the magnetic state, whose order, uneven filling of the orbitals or slight distortion can give a site a gradient or an asymmetry that the structure's symmetry forbids. Where it makes a site's atoms differ, the largest is given. An NQR line leaves out the hyperfine field of that order, which would split it.", "The remaining notes are on the crystal's structure and ground state.", "r²SCAN puts the magnetic metals Cr, Fe and Co too low in energy beside many of their compounds, so one that has been made can seem unstable, most of all where that element is among its competing phases.", "r²SCAN can give a metal moments that are too large, or that the real one lacks, and can choose the wrong order."], "caution": "Some of these results are doubtful; see the notes after them.", "structure": {"cell": {"a": 3.708, "c": 3.765}, "sites": [["Fe", "1a", 0, 0, 0], ["Co", "2e", 0, 0.5, 0.5], ["Al", "1c", 0.5, 0.5, 0], ["C", "1b", 0, 0, 0.5]], "relaxed_in": "r²SCAN", "starting_structure": "a calculated one from the Alexandria database"}, "values": {"sites": {"Fe": {"Vzz_1e21_V_per_m2": -5.07, "asymmetry": 0.06}, "Co": {"Vzz_1e21_V_per_m2": 0.54, "asymmetry": 0.94, "isotope": "59Co", "quadrupole_coupling_size_MHz": 5.51, "highest_NQR_line_MHz": 1.07}, "Al": {"Vzz_1e21_V_per_m2": 0.25, "asymmetry": 0.34, "Vzz_axis": "along c", "isotope": "27Al", "quadrupole_coupling_size_MHz": 0.9, "highest_NQR_line_MHz": 0.264}, "C": {"Vzz_1e21_V_per_m2": -0.06, "asymmetry": 0.31}}}, "ground_state": {"method": "r²SCAN", "program": "dft", "energy_above_hull_meV_per_atom": 256, "magnetic_order": "antiferromagnetic"}, "notes_on_the_results": {"notes": ["By Löwdin's projections, Al's p orbital along the axis of Vzz holds 0.82 electrons, and the two across it 0.82 each on average. These counts move charge from anions to cations, so they compare only between sites with like neighbours, and to about 0.03 electron. In our tests an imbalance of under 0.2 electron followed the gradient poorly.", "At Fe, Co and C, a coarser mesh of k-points may change the gradient by up to a quarter, or by 0.04 × 10²¹ V/m² where it is small.", "Where the asymmetry is near 1, Vzz's sign and axis say little.", "The remaining notes are on the crystal's structure and ground state.", "In its magnetic order, a distortion strains the crystal by up to 0.7% and shifts atoms by up to 0.02 Å, which is averaged out in the structure that is given."]}, "run_times": {"this_property": ["r²SCAN single point with electric field gradients, 2 runs (10 atoms, spin-polarised): 60 s (3,630 k-points) and 85 s (1,782 k-points) on 16 vCPUs.", "r²SCAN single point (10 atoms, 1,000 k-points, spin-polarised): 50 s on 16 vCPUs (AMD EPYC).", "Together these used 52 vCPU-minutes."]}}